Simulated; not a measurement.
{"formula": "Y2CoRuZn", "space_group": "Imm2", "property": "orbital make-up of the electronic states", "method": {"name": "r²SCAN, with Löwdin's projections of the states", "program": "our DFT code", "known_error": "In our tests on 61 crystals, our DFT code and VASP agreed within 0.05 eV on a centre and 1 point on a share nine times in ten, but another choice of orbitals often changes a share by 10 to 60% of itself, and typically moves a centre by 0.1 eV, or by 0.3 for an early metal's d and 0.7 for a metal's p."}, "notes": ["Our DFT code projects the states on free atoms' orbitals, made orthogonal by Löwdin's method, and our own script averages over energy, so counts and shares are approximate.", "A shell's centre is the mean energy of the middle 80% of its filled states, over all its element's atoms, and its marks are the means around their 10% and 90% points. Its count includes its share of the bonds, so a formally empty shell has one too.", "In our tests against measurement (in arXiv:1505.05245 and arXiv:2007.11150), r²SCAN put the d states of Zn and Cd 1.6 to 3.2 eV too high.", "Energies are from the Fermi level, and states are counted down to −12 eV, or −17 for Y 4d and Zn 3d. A shell may have gaps between its marks, so its centre is a mean and needn't be a level. Weight in a distant band can pull a mark far out, and the centre too.", "Densities of states are of both spins, and are converged to about 5%, except beside narrow peaks and in dips. Those at the Fermi level are averaged over about 0.1 eV, so beside a steep edge they take in its tail.", "The rest of the states lies in shells that aren't named, such as most elements' outer s, or in no orbital, as between the atoms. Most metals' empty p shells aren't projected on, so their neighbours' counts and shares take in part of that weight.", "The d shell of Y is wide enough to take in part of the neighbours' states, so its weight in the filled states and at the Fermi level can be too high.", "The remaining notes are on the crystal's structure and ground state.", "r²SCAN puts the magnetic metals Cr, Fe and Co too low in energy beside many of their compounds, so one that has been made can seem unstable, most of all where that element is among its competing phases.", "r²SCAN can give a metal moments that are too large, or that the real one lacks, and can choose the wrong order."], "caution": "The crystal's structure or ground state is in some doubt; see the notes after the results.", "values": {"filled_shells": {"Y 4d": {"electrons_per_atom": 2.2, "centre_eV": -2.15, "lower_mark_eV": -4.5, "upper_mark_eV": -0.5}, "Co 3d": {"electrons_per_atom": 7.8, "centre_eV": -2.14, "lower_mark_eV": -3.5, "upper_mark_eV": -0.8}, "Ru 4d": {"electrons_per_atom": 7.6, "centre_eV": -2.07, "lower_mark_eV": -3.5, "upper_mark_eV": -1.0}, "Zn 3d": {"electrons_per_atom": 9.9, "centre_eV": -7.25, "lower_mark_eV": -7.3, "upper_mark_eV": -7.2}}, "states_at_the_fermi_level_per_eV_per_atom": 0.66, "mean_states_per_eV_per_atom_in_ranges_from_the_fermi_level": {"−1.5 to 0 eV": 0.92, "−0.3 to 0 eV": 0.59, "0 to 0.3 eV": 0.69, "0 to 1.5 eV": 0.88}, "shares_at_the_fermi_level_percent": {"Y 4d": 39, "Co 3d": 20, "Ru 4d": 17, "the rest": 24}, "states_at_the_fermi_level_per_eV_per_atom_of_its_element": {"Y 4d": 0.65, "Co 3d": 0.66, "Ru 4d": 0.55, "Zn 3d": 0.015}}, "structure": {"cell": {"a": 4.326, "b": 8.532, "c": 5.238}, "sites": [["Y", "4d", 0, 0.3033, 0], ["Co", "2a", 0, 0, 0.2501], ["Ru", "2a", 0, 0, 0.7217], ["Zn", "2b", 0, 0.5, 0.4997]], "relaxed_in": "r²SCAN", "starting_structure": "a calculated one from the Open Quantum Materials Database"}, "ground_state": {"method": "r²SCAN", "program": "our DFT code", "energy_above_hull_meV_per_atom": 42, "magnetic_order": "antiferromagnetic", "kind_of_order_is_decided_in_this_method": false}, "notes_on_the_results": {"notes": ["Within 1.5 eV of the Fermi level the density of states, per eV and atom and averaged over about 0.1 eV, is highest (1.41) at −1.00 eV. Within 1.5 eV of the Fermi level it is lowest (0.48) at −0.45 eV.", "The remaining notes are on the crystal's structure and ground state.", "The magnetic order is undecided, since the lowest states are too close to rank with confidence.", "A non-collinear magnetic order, of which none was calculated, is likely to be lower."]}, "run_times": {"this_property": ["Our DFT code, r²SCAN single point with density of states (10 atoms, 224 k-points, 1,560-point k-mesh for the density of states, spin-polarised): 57 s on 16 vCPUs (AMD EPYC)."]}}